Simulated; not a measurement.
{"formula": "Sc4ZrN5", "space_group": "Immm", "property": "electric field gradients and quadrupole couplings", "method": {"name": "r²SCAN", "program": "dft", "known_error": "In our tests on 74 crystals, 83 quadrupole couplings of various elements lay typically 10% from the measured ones, and within 25% four times in five, though small ones can be far off."}, "notes": ["The gradients are for atoms at rest. Vzz is the tensor's principal value of largest size. A coupling is the size of eQVzz/h, for the isotope's tabulated quadrupole moment Q (Stone, IAEA, INDC(NDS)-0833, 2021). A site's number counts its element's sites in the structure's order."], "caution": "Some of these results are doubtful; see the notes after them.", "values": {"sites": {"Sc1": {"Vzz_1e21_V_per_m2": -0.49, "asymmetry": 0.34, "Vzz_axis": "along b (towards a neighbouring N)", "isotope": "45Sc", "quadrupole_coupling_size_MHz": 2.59, "highest_NQR_line_MHz": 0.548}, "Sc2": {"Vzz_1e21_V_per_m2": 0.17, "asymmetry": 0.33, "Vzz_axis": "along b (towards a neighbouring N)", "isotope": "45Sc", "quadrupole_coupling_size_MHz": 0.914, "highest_NQR_line_MHz": 0.194}, "Zr": {"Vzz_1e21_V_per_m2": -0.57, "asymmetry": 0.2, "isotope": "91Zr", "quadrupole_coupling_size_MHz": 2.42, "highest_NQR_line_MHz": 0.72}, "N1": {"Vzz_1e21_V_per_m2": -0.63, "asymmetry": 0.14, "isotope": "14N", "quadrupole_coupling_size_MHz": 0.312, "highest_NQR_line_MHz": 0.245}, "N2": {"Vzz_1e21_V_per_m2": 0.12, "asymmetry": 0.63, "isotope": "14N", "quadrupole_coupling_size_MHz": 0.059, "highest_NQR_line_MHz": 0.054}, "N3": {"Vzz_1e21_V_per_m2": -0.12, "asymmetry": 0.75, "isotope": "14N", "quadrupole_coupling_size_MHz": 0.057, "highest_NQR_line_MHz": 0.053}}}, "structure": {"cell": {"a": 3.193, "b": 4.508, "c": 15.97}, "sites": [["Sc", "4i", 0, 0, 0.2013], ["Sc", "4i", 0, 0, 0.3977], ["Zr", "2a", 0, 0, 0], ["N", "2d", 0.5, 0, 0.5], ["N", "4j", 0.5, 0, 0.0994], ["N", "4j", 0.5, 0, 0.2999]], "relaxed_in": "r²SCAN", "starting_structure": "a calculated one from the Alexandria database"}, "ground_state": {"method": "r²SCAN", "program": "dft", "energy_above_hull_meV_per_atom": 4, "magnetic_order": "none"}, "notes_on_the_results": {"notes": ["At Zr, N1, N2 and N3, a coarser mesh of k-points may change the gradient by up to a quarter, or by 0.04 × 10²¹ V/m² where it is small."]}, "run_times": {"this_property": ["r²SCAN single point with electric field gradients, 2 runs (10 atoms): 10 s (1,620 k-points) and 22 s (3,840 k-points) on 16 vCPUs (AMD EPYC)."]}}